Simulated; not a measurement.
{"formula": "Pd5Bi2", "space_group": "Cccm", "property": "plasma frequency and Fermi velocity", "method": {"name": "r²SCAN", "program": "The DFT code and BoltzTraP2 26.3.1", "known_error": "In our tests on 28 metals, its plasma frequencies missed the measured ones by 13% in the median and were mostly too high, most of all in the magnets Fe and FeSn, at 1.7 and 2.6 times the measured."}, "notes": ["BoltzTraP2 interpolated the bands from 932 irreducible k-points. The sums over the Fermi surface are at 300 K, without spin–orbit coupling. The plasma frequency is Drude's, unscreened. All electrons are taken to have one mean free path λ, which isn't calculated. Correlations that make electrons heavier are left out."], "structure": {"cell": {"a": 6.824, "b": 12.725, "c": 5.846}, "sites": [["Pd", "4a", 0, 0, 0.25], ["Pd", "8h", 0, 0.228, 0.25], ["Pd", "8l", 0.2113, 0.3803, 0], ["Bi", "8l", 0.2048, 0.6063, 0]], "relaxed_in": "r²SCAN", "starting_structure": "a calculated one from the Alexandria database"}, "values": {"plasma_frequency_eV": 3.54, "rms_fermi_velocity_1e5_m_per_s": 4.23, "resistivity_times_mean_free_path_1e-16_ohm_m2": 17.7, "lowest_plasma_frequency_eV": 3.02, "highest_plasma_frequency_eV": 4.06, "resistivity_times_mean_free_path_along_best_axis_1e-16_ohm_m2": 13.9, "resistivity_times_mean_free_path_along_worst_axis_1e-16_ohm_m2": 23.6}, "ground_state": {"method": "r²SCAN", "program": "dft", "energy_above_hull_meV_per_atom": 27, "magnetic_order": "none"}, "notes_on_the_results": {"notes": ["The plasma frequency is 4.06 eV along a, 3.45 along c and 3.02 along b, with a root mean square of 3.54. On their own k-mesh, these sums have 0.48 states per eV and atom at the Fermi level.", "The resistivity times λ is 13.9 × 10⁻¹⁶ Ω m² along a, 18.2 along c and 23.6 along b, with a harmonic mean of 17.7.", "The remaining notes are on the crystal's structure and ground state.", "The crystal lies 27 meV per atom above another structure of this formula, one from the Materials Project in space group C2/m."]}, "run_times": {"this_property": ["r²SCAN single point with band energies, 8 runs (14 atoms, 200 k-points): from 16 s (bands at 68 k-points) to 61 s (bands at 466 k-points) on 16 vCPUs (Intel Xeon), summing to 5.0 min.", "BoltzTraP2, band interpolation and Boltzmann transport, 4 runs (14 atoms, 8 bands): from 4 s (68 irreducible k-points) to 7 s (932 irreducible k-points) on 4 vCPUs (AMD EPYC), summing to 20 s.", "Together these used 81 vCPU-minutes."]}}